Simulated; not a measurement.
{"formula": "AgSnP14", "space_group": "Pnma", "property": "relaxed structure and formation energy", "method": {"name": "r²SCAN", "program": "dft", "known_error": "On compounds other than oxides and halides in our tests, it missed measured formation enthalpies by 0.06 eV per atom and volumes by 1.6% on average. Its competing phases and elements may have used any of our builds. Put on one zero, their energies agreed within 0.13 meV per atom in nine of ten, but about one magnetic run in fifty ended in another state."}, "notes": ["A learned potential took the relaxation's first steps, and DFT finished it. No distortion of lower symmetry was looked for, except any that an order of spins or orbitals brings, so the crystal may be unstable against one.", "The hull is built from a list of measured and predicted phases of these elements, in the same method. Most of those were relaxed by a learned potential and then loosely by DFT, which in a few left the potential's cell as it was.", "In our tests the cohesive energies of 22 transition metals missed by 0.4 eV per atom on average, and a compound carries its elements' errors in proportion.", "The states at the Fermi level are averaged over about 0.1 eV.", "A label such as P1 counts that element's sites, in the structure's order.", "The formation energy is relative to fcc Ag, grey Sn and black P (measured enthalpies usually start from red P or else from white P, which lies higher).", "Our list of phases has no other structure of this formula, so none was compared.", "r²SCAN puts grey tin, the reference for Sn, about 0.1 eV per atom too far below white tin, the metal (against the real difference in Mehl et al., arXiv:2010.07168). So a metal's formation energy can be about 0.1 eV too high for each Sn atom, as our fit to measured intermetallics also finds, with a wide scatter. That changes its energy above the hull only where elemental Sn is a competing phase."], "values": {"formation_energy_eV_per_atom": -0.019, "energy_above_hull_meV_per_atom": 19, "cohesive_energy_eV_per_atom": 3.36, "band_gap_eV": 0.0, "states_at_fermi_level_per_eV_per_atom": 0.25, "unenhanced_sommerfeld_coefficient_mJ_per_K2_per_mol_of_atoms": 0.6, "density_g_per_cm3": 3.12, "volume_Å3_per_atom": 21.95, "magnetic_order": "none", "formation_energy_with_spin_orbit_eV_per_atom": -0.018, "band_gap_with_spin_orbit_eV": 0.0, "states_at_fermi_level_with_spin_orbit_per_eV_per_atom": 0.25, "dimensions_of_bonding": 3, "is_polar": false, "nearest_neighbours_Å": {"P–P": 2.19, "Ag–P": 2.51, "Sn–P": 2.62}, "neighbours": {"Ag": "4 P (3 at 2.51 and 1 at 2.59 Å) [AgP₄, with angles of 99, 100, 106 and 122°]", "Sn": "4 P (1 at 2.62, 1 at 2.63 and 2 at 3.00 Å, the nearest two 83° apart) [SnP₄, all to one side, with angles of 83, 84, 85 and 166°]", "P1 and P3": "2 P at 2.19 Å (97 to 99° apart), 1 Ag at 2.51 to 2.59 Å and 1 Sn at 2.62 to 2.63 Å", "P2, P4, P5 and P9": "3 P at 2.19 to 2.24 Å", "P6 and P7": "3 P at 2.19 to 2.29 Å", "P8": "2 P at 2.19 and 2.20 Å (98° apart), 1 Ag at 2.51 Å and 1 Sn at 3.00 Å"}, "lowest_mixture_of_other_formulas": [{"formula": "P", "space_group": "P2/c", "share_of_atoms": 0.688, "formation_energy_eV_per_atom": -0.02, "lies_below_the_elements_reference": true}, {"formula": "Ag3SnP7", "space_group": "P2_1/m", "share_of_atoms": 0.229, "formation_energy_eV_per_atom": -0.088, "structure_is_from": "the Materials Project"}, {"formula": "SnP", "space_group": "P-3", "share_of_atoms": 0.083, "formation_energy_eV_per_atom": -0.053, "structure_is_from": "our own calculations"}], "energy_above_that_mixture_meV_per_atom": 19}, "structure": {"cell": {"a": 13.189, "b": 9.788, "c": 10.883}, "sites": [["Ag", "4c", 0.1789, 0.25, -0.0018], ["Sn", "4c", 0.3407, 0.25, 0.3811], ["P", "4c", 0.0365, 0.25, 0.162], ["P", "4c", 0.0818, 0.25, 0.5975], ["P", "4c", 0.3294, 0.25, 0.1398], ["P", "4c", 0.4459, 0.25, 0.7787], ["P", "8d", 0.0256, 0.5766, 0.1539], ["P", "8d", 0.0654, 0.0817, 0.2902], ["P", "8d", 0.0734, 0.5803, 0.5827], ["P", "8d", 0.1401, 0.0538, 0.8577], ["P", "8d", 0.1755, 0.0772, 0.6619]], "relaxed_in": "r²SCAN", "before_relaxation": {"source": "a guess, made by putting other elements into another crystal's structure, and relaxing or resizing it with learned potentials", "space_group": "Pnma", "cell": {"a": 13.025, "b": 9.774, "c": 11.036}, "sites": [["Ag", "4c", 0.1801, 0.25, 0.0039], ["Sn", "4c", 0.3299, 0.25, 0.4001], ["P", "4c", 0.0313, 0.25, 0.159], ["P", "4c", 0.09, 0.25, 0.6056], ["P", "4c", 0.3242, 0.25, 0.1546], ["P", "4c", 0.4482, 0.25, 0.7769], ["P", "8d", 0.0243, 0.5772, 0.1527], ["P", "8d", 0.0624, 0.0829, 0.2859], ["P", "8d", 0.0804, 0.5807, 0.5909], ["P", "8d", 0.1417, 0.052, 0.8661], ["P", "8d", 0.1802, 0.0764, 0.6746]]}}, "notes_on_the_results": {"notes": ["The values with spin–orbit coupling rest on a further run, with no atom moved. All the others leave it out. The coupling's change in the states at the Fermi level is only rough, above all near a band's edge, since its tetrahedra aren't corrected for the bands' curvature.", "Through its 4 P, Ag shares corners with 4 Sn. Through its 4 P, Sn shares corners with 4 Ag.", "The relaxed crystal is itself among the listed phases, one built by analogy with a form of ZnSnP₁₄.", "No moments survive from a start with parallel spins.", "Its Fermi level lies about 0.3 eV below a gap of about 1.3 eV, with 4 holes between them for every 64 atoms."]}, "run_times": {"relaxation_and_ground_state": ["The learned potential PET-MAD, first guess at the structure, which DFT may not use (64 atoms): 16 s on 4 vCPUs (AMD EPYC).", "r²SCAN single point, 4 runs (64 atoms): from 18 s (24 k-points, light settings) to 39 s (72 k-points) on 16 vCPUs (AMD EPYC), summing to 1.8 min.", "r²SCAN relaxation (64 atoms, 36 k-points, 9 steps): 74 s on 16 vCPUs (AMD EPYC).", "r²SCAN single point with band energies (64 atoms, 36 k-points, bands at 55 k-points): 68 s on 16 vCPUs (AMD EPYC).", "r²SCAN single point with density of states (64 atoms, 3×3×3 k-mesh, 6×6×6 k-mesh for the density of states): 55 s on 16 vCPUs (AMD EPYC).", "r²SCAN+SOC single point with density of states (64 atoms, 3×3×3 k-mesh, 6×6×6 k-mesh for the density of states): 3.6 min on 16 vCPUs (AMD EPYC).", "Together these used 2.3 vCPU-hours."]}}